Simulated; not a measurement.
{"formula": "CeB4", "space_group": "P4/mbm", "property": "magnetic ground state among collinear orders", "method": {"name": "r²SCAN", "program": "dft", "known_error": "On compounds of Ce, Yb and the actinides in our tests, it told rightly whether a magnet has a net moment or is an antiferromagnet in 29 of 41, and gave moments to 30 of 43 that have no magnetic order."}, "notes": ["The moments are spins alone, and a site's is that within a sphere whose radius is about 0.4 of its atom's shortest bond.", "The polarisation is averaged over about 0.1 eV.", "r²SCAN leaves the 4f electron of trivalent Ce at the Fermi level, which can make an insulator a metal. A partly filled 4f shell has several states in r²SCAN, and a calculation can end in one that is up to 0.1 eV per atom above the lowest."], "caution": "Some of these results are doubtful; see the notes after them.", "values": {"magnetic_order": "ferromagnetic", "kind_of_order_is_decided_in_this_method": false, "net_moment_μB_per_formula_unit": 0.25, "magnetisation_T": 0.056, "site_moments_μB": {"Ce": 0.22}, "spin_polarisation_at_fermi_level_percent": 30, "list_of_orders": [{"order": "parallel spins", "energy_meV_per_magnetic_atom": 0}, {"order": "spins opposed in all of the Ce–Ce pairs at 3.70 Å and all at 4.08 Å (0.3 μB on Ce)", "energy_meV_per_magnetic_atom": 0.5}, {"order": "spins opposed in half of the Ce–Ce pairs at 3.70 Å and all at 4.08 Å", "energy_meV_per_magnetic_atom": 0.9}, {"order": "spins opposed in half of the Ce–Ce pairs at 3.70 Å and none at 4.08 Å", "energy_meV_per_magnetic_atom": 1.8}]}, "structure": {"cell": {"a": 7.178, "c": 4.076}, "sites": [["Ce", "4g", 0.1866, 0.6866, 0], ["B", "4e", 0, 0, 0.2021], ["B", "4h", 0.4116, 0.9116, 0.5], ["B", "8j", 0.0386, 0.1756, 0.5]], "relaxed_in": "r²SCAN", "starting_structure": "a measured one from the Crystallography Open Database"}, "measured": ["Measurements find no magnetic order, down to 1.8 K, by magnetic susceptibility, on a polycrystal (Babizhetskyy et al., Zeitschrift für Naturforschung B, 2007)."], "ground_state": {"method": "r²SCAN", "program": "dft", "energy_above_hull_meV_per_atom": 0}, "notes_on_the_results": {"notes": ["By their coarse meshes of k-points, the list's energies can be several meV off.", "The magnetic order is undecided, since the lowest states are too close to rank with confidence. The values are for one of them. DFT often gives a metal weak moments that the real one lacks, so this one's may not be real.", "No state is clearly lower than this one, of those found from 12 collinear starts. The list's distances and energies, per Ce, are from rougher runs with fewer k-points, on the structure relaxed from parallel spins. With the full k-points, and relaxed only where that promised a gain, the best other state lies 0.1 meV per Ce lower. That is so slight that parallel spins are shown by convention. The list leaves out further states, from +2.1 up."]}}